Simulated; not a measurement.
{"formula": "RhPt2", "space_group": "Cmcm", "property": "orbital make-up of the electronic states", "method": {"name": "r²SCAN, with Löwdin's projections of the states", "program": "our DFT code", "known_error": "In our tests on 61 crystals, our DFT code and VASP agreed within 0.05 eV on a centre and 1 point on a share nine times in ten, but another choice of orbitals often changes a share by 10 to 60% of itself, and typically moves a centre by 0.1 eV, or by 0.3 for an early metal's d and 0.7 for a metal's p."}, "notes": ["Our DFT code projects the states on free atoms' orbitals, made orthogonal by Löwdin's method, and our own script averages over energy, so counts and shares are approximate.", "A shell's centre is the mean energy of the middle 80% of its filled states, over all its element's atoms, and its marks are the means around their 10% and 90% points. Its count includes its share of the bonds, so a formally empty shell has one too.", "Energies are from the Fermi level, and states are counted down to −12 eV. A shell may have gaps between its marks, so its centre is a mean and needn't be a level. Weight in a distant band can pull a mark far out, and the centre too.", "Densities of states are of both spins, and are converged to about 5%, except beside narrow peaks and in dips. Those at the Fermi level are averaged over about 0.1 eV, so beside a steep edge they take in its tail.", "The rest of the states lies in shells that aren't named, such as most elements' outer s, or in no orbital, as between the atoms. Most metals' empty p shells aren't projected on, so their neighbours' counts and shares take in part of that weight.", "These states are calculated without spin–orbit coupling, which would split Pt 5d.", "The remaining notes are on the crystal's structure and ground state.", "The magnetic orders were compared without spin–orbit coupling, which is strong on Rh, and can change which is lowest.", "r²SCAN can give a metal moments that are too large, or that the real one lacks, and can choose the wrong order."], "caution": "The crystal's structure or ground state is in some doubt; see the notes after the results.", "values": {"filled_shells": {"Rh 4d": {"electrons_per_atom": 8.2, "centre_eV": -2.77, "lower_mark_eV": -5.7, "upper_mark_eV": -0.5}, "Pt 5d": {"electrons_per_atom": 8.9, "centre_eV": -3.6, "lower_mark_eV": -6.1, "upper_mark_eV": -0.8}}, "states_at_the_fermi_level_per_eV_per_atom": 1.28, "mean_states_per_eV_per_atom_in_ranges_from_the_fermi_level": {"−1.5 to 0 eV": 1.28, "−0.3 to 0 eV": 1.47, "0 to 0.3 eV": 1.16, "0 to 1.5 eV": 0.73}, "shares_at_the_fermi_level_percent": {"Pt 5d": 55, "Rh 4d": 41, "the rest": 4}, "states_at_the_fermi_level_per_eV_per_atom_of_its_element": {"Rh 4d": 1.57, "Pt 5d": 1.06}}, "structure": {"cell": {"a": 3.905, "b": 11.764, "c": 3.887}, "sites": [["Rh", "4c", 0, 0.0822, 0.25], ["Pt", "4c", 0, 0.4195, 0.25], ["Pt", "4c", 0, 0.7481, 0.25]], "relaxed_in": "r²SCAN", "starting_structure": "a calculated one from the Alexandria database"}, "ground_state": {"method": "r²SCAN", "program": "our DFT code", "energy_above_hull_meV_per_atom": 6, "magnetic_order": "ferromagnetic"}, "notes_on_the_results": {"notes": ["Within 1.5 eV of the Fermi level the density of states, per eV and atom and averaged over about 0.1 eV, is highest (1.56) at −0.20 eV. Within 1.5 eV of the Fermi level it is lowest (0.25) at +1.30 eV.", "The remaining notes are on the crystal's structure and ground state.", "The crystal lies 6 meV per atom above another structure of this formula, one from Alexandria in space group Immm."]}, "run_times": {"this_property": ["Our DFT code, r²SCAN single point with density of states (6 atoms, 900 k-points, 5,508-point k-mesh for the density of states, spin-polarised): 85 s on 16 vCPUs (Intel Xeon)."]}}